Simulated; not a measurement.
{"step": "TiI4* + SiH3* → TiI3* + SiH3I*", "face": "Ti₅Si₃(0001)", "about": "Part of a network of reactions for the thermal atomic layer deposition of Ti5Si3 on itself. The slab was cut from the crystal at rev-vdW-DF2's lattice (a = 7.444, c = 5.105 Å), and is 7.7 Å thick, with its lowest 53% of atoms held and Si and Ti outermost. In rev-vdW-DF2 it had the lowest surface energy of 13 endings of 3 low-index faces that aren't polar, each in its smallest cell, at chemical potentials midway between those of the film's equilibria with its two neighbouring solids. It's a magnet in rev-vdW-DF2, with up to 0.3 μB on an atom, and the learned potentials that proposed its structures take no spin. In rev-vdW-DF2's tests of this slab with Cl, CO and an adatom, a finer k-mesh than the energies' moved an energy of adsorption by up to 0.005 eV (0.2%), and more held layers by 0.08 eV (3.8%), where the percentages are of those energies' mean size. The moments lie in the slab's held underside, and the calculated crystal has none. They vary by a few μB a cell with the method and the k-mesh, at little cost in energy. r²SCAN+rVV10 would make the clean slab a stronger magnet, and 10 meV an atom lower than without spin, but that state isn't used.", "method": "Plane-wave PAW DFT in our DFT code. rev-vdW-DF2 made the structures and vibrations, from starts that learned potentials proposed, and r²SCAN+rVV10, optB88-vdW and RPBE are single points on those structures. optB88-vdW is close kin to rev-vdW-DF2, so their agreement shows little, and RPBE has no dispersion, so it binds large fragments too weakly. A star marks what is adsorbed. Each fragment is alone in its cell on a clean face, where a film that grows is crowded and rough. Energies are electronic, with no zero-point energy unless they say so. The slab is Ti54Si36, with its lowest 48 atoms held, in a cell of 1.44 nm² by 25 Å, with a dipole correction. Its k-mesh is 2×2 shifted for structures and 3×3 shifted for energies, which are extrapolated from a Gaussian smearing of 0.2 eV. Each energy had a search for lower electronic states. rev-vdW-DF2's also tested for a magnet, and the other methods have spin only where it found one. Wavenumbers are with the slab held still, so by the reduced mass the stretch of a bond to one of its atoms is too low, by up to about half where that atom is much the lighter. Reactants and products are each at their lowest found, and apart, from runs that aren't among those timed here. For a metal complex that any cycle doses, a whole silane, H2, O2, O3 and N2O, that is only among the forms in which it lands from the gas. Atoms count as bonded within 1.22 times the sum of their covalent radii plus 0.1 Å, and hollows of different stacking aren't told apart.", "search": "The learned potential PET-MAD began 36 scans and 80 guesses with the bonds half made, and refined the lowest, which it also tried at 24 other places. Another learned potential climbed from 32 copies of the lowest tops. DFT tried 2 of the lowest paths, and a lower one may exist. Moves between sites and conformers are taken to be faster than the step. One calculator jumped between all these structures, which is the likely cause of any warning on its trajectory's energy.", "known_errors": ["Against 15 barriers of small molecules on Ru, Rh, Ir and NiAl, derived from measurements (three are those of functionals that match molecular beams, one of them RPBE), the mean absolute error was 0.41 eV (46% of the mean size) in rev-vdW-DF2, 0.50 (55%) in r²SCAN+rVV10, 0.35 (39%) in optB88-vdW and 0.16 (18%) in RPBE. On average rev-vdW-DF2 put the 7 from the gas 0.56 eV (77%) too low, the 5 splittings on the surface 0.29 eV (31%) too low and the 3 recombinations 0.28 eV (22%) too high. In rev-vdW-DF2, 29 differences between them of over 0.2 eV (0.87 on average) were 58% off, and 86% had the right sign. So rev-vdW-DF2 missed our pass mark (0.2 eV and 25%, with differences under 50% off and 85% right in sign). RPBE met it. Trends between faces are barely tested. No measured case had a halogen, a precursor or a large ligand, or was on Mo or a silicide.", "In all 26 whole reactions that were checked against tabulated enthalpies (of metal halides, carbonyls and RuO₄), all four methods put the way from the gaseous precursor to the film too far uphill, by a mean 1.6 to 1.9 eV a molecule (47% to 57% of the mean size). Their spread doesn't show this error, and how it's shared among the steps is unknown.", "A random 162 steps were searched again on PET-MAD alone, about three times as hard and from another seed. In rev-vdW-DF2 its top was over 0.1 eV lower (about 14% of a typical barrier) in 24, and that much higher in 11. Only 10 of the lower ones were converged saddles that lead to the products, and those were at most 0.5 eV lower.", "As a test of the program alone, VASP made r²SCAN+rVV10 single points on the same structures for 1099 steps of smaller fragments without spin. Its barriers differed from our DFT code's by a mean 0.004 eV (0.6% of their mean size), and by at most 0.03."], "outcome": "The top is a saddle that was converged on DFT's forces, with a negative curvature along its mode. DFT relaxations from its two sides gave the structures before and after it. Those could stop at 0.05 eV/Å, so either may be a shelf and no true minimum.", "top_above_the_reactants_eV": {"rev-vdW-DF2": 1.15, "r²SCAN+rVV10": 1.14, "optB88-vdW": 1.11, "RPBE": 0.9, "range": "0.25 eV, 23% of their mean size (0.04 eV without RPBE)"}, "rates": {"about": "By transition-state theory, at kT/h over the highest in free energy of the top and the two sides, with no tunnelling, diffusion or count of equivalent paths. Where two fragments meet, a constant is per site, and is to be multiplied by both coverages. The adsorbate's atoms vibrate harmonically on a rigid slab, with imaginary modes and those under 50 cm⁻¹ raised to that, which understates the entropy of what is loosely bound.", "°C": [200, 300, 400], "forward": {"rev-vdW-DF2_zero_point_change_to_the_top_eV": 0.0, "rev-vdW-DF2_prefactor_over_the_top_at_300_°C_per_s": "1.6e+12", "log10_rate_constant_per_s": {"rev-vdW-DF2": [0.0, 2.1, 3.6], "r²SCAN+rVV10": [0.0, 2.1, 3.6], "optB88-vdW": [0.4, 2.5, 3.9], "RPBE": [2.6, 4.2, 5.4], "range": [2.6, 2.1, 1.8], "range_without_RPBE": [0.4, 0.4, 0.3]}}, "backward": {"rev-vdW-DF2_zero_point_change_to_the_top_eV": 0.01, "rev-vdW-DF2_prefactor_over_the_top_at_300_°C_per_s": "6.6e+11", "log10_rate_constant_per_s": {"rev-vdW-DF2": [-7.4, -4.1, -1.7], "r²SCAN+rVV10": [-7.9, -4.5, -2.1], "optB88-vdW": [-6.8, -3.6, -1.3], "RPBE": [-8.2, -4.7, -2.3], "range": [1.4, 1.1, 1.0], "range_without_RPBE": [1.1, 0.9, 0.8]}}}, "in_rev-vdW-DF2": {"apart": {"TiI4*": "Ti to 1 Si and 2 Ti; I to 1 Ti (×3); I to 3 Ti", "SiH3*": "Si to 3 Ti; H to 1 Ti (×2)", "TiI3*": "Ti to 3 Si and 4 Ti; I to 1 Ti (×3)", "SiH3I*": "Si to 3 Ti; H to 1 Ti (×2); I to 1 Ti"}, "along_the_path": {"before": {"eV_against_the_top_on_the_structures_mesh": -1.15, "parting_Ti1–I2_Å": 2.63, "forming_I2–Si6_Å": 4.51, "bonded": "Ti to 1 Si and 2 Ti; I to 1 Ti (×2); I to 3 Ti; Si to 3 Ti; H to 1 Ti (×2)"}, "top": {"eV_against_the_top_on_the_structures_mesh": 0.0, "parting_Ti1–I2_Å": 4.39, "forming_I2–Si6_Å": 2.61, "bonded": "Ti to 1 Si and 2 Ti; I to 1 Ti (×2); I to 2 Ti; Si to 3 Ti; H to 1 Ti (×2)"}, "after": {"eV_against_the_top_on_the_structures_mesh": -0.34, "parting_Ti1–I2_Å": 6.85, "forming_I2–Si6_Å": 2.53, "bonded": "Ti to 1 Si and 2 Ti; I to 1 Ti (×2); I to 2 Ti; Si to 3 Ti; H to 1 Ti (×3)"}}, "at_the_top": {"bonds_to_the_slab_Å": {"Ti1–Si(s)": [2.41], "Ti1–Ti(s)": [2.99, 3.26], "I3–Ti(s)": [2.84], "I4–Ti(s)": [2.82, 3.15], "I5–Ti(s)": [2.83], "Si6–Ti(s)": [2.55, 2.56, 3.01], "H8–Ti(s)": [1.86], "H9–Ti(s)": [1.85]}, "own_bonds_Å": {"Ti1–I3": 2.71, "Ti1–I4": 2.78, "Ti1–I5": 2.7, "I2–Si6": 2.61, "Si6–H7": 1.52, "Si6–H8": 1.64, "Si6–H9": 1.64}, "bader_charge_e": -1.35, "bader_charges_e": {"Ti1": 1.23, "I2": -0.52, "I3": -0.49, "I4": -0.55, "I5": -0.53, "Si6": 1.39, "H7": -0.65, "H8": -0.61, "H9": -0.61}, "work_function_eV": {"clean": 4.54, "with_it": 4.8}, "d_band_centre_of_the_bonded_atoms_when_clean_eV": 0.95, "moment_of_the_cell_μB": {"clean": 2.07, "with_it": 1.81}, "largest_move_of_a_slab_atom_Å": 0.31, "wavenumbers_cm-1": "31i 25 29 32 36 45 67 74 87 89 101 112 187 227 235 235 251 308 515 546 632 753 1295 1346 1376 1396 1996", "structure_Å": "Ti1 0.00 0.00 2.02; I2 2.23 3.37 3.75; I3 -1.90 -1.77 2.77; I4 -1.93 1.98 2.34; I5 2.24 -1.28 2.84; Si6 3.70 4.32 1.81; H7 4.83 4.99 2.58; H8 2.65 5.57 1.69; H9 4.31 2.80 1.67; Ti(s) -2.33 -1.13 0.03; Ti(s) -0.80 1.79 -0.24; Si(s) 0.13 -0.60 -0.31; Ti(s) -3.87 1.82 -0.14; Ti(s) 2.40 -1.83 0.07; Ti(s) 4.12 2.78 -0.17; Ti(s) 2.55 5.45 -0.17; Ti(s) 5.67 5.47 -0.16"}}, "doubts": ["Some of these results are doubtful; see the notes after them."], "notes_on_the_results": {"doubts": ["TiI4* has no spin in r²SCAN+rVV10, which would make the slab a stronger magnet. Its energy includes rev-vdW-DF2's change with spin less the clean slab's, of -0.01 eV.", "TiI4* had the program's warning on its electronic state: unconfirmed state.", "SiH3* has no spin in r²SCAN+rVV10, which would make the slab a stronger magnet. Its energy includes rev-vdW-DF2's change with spin less the clean slab's, of -0.02 eV.", "SiH3* had the program's warning on its electronic state: unconfirmed state.", "TiI3* has no spin in r²SCAN+rVV10, which would make the slab a stronger magnet. Its energy includes rev-vdW-DF2's change with spin less the clean slab's, of -0.06 eV.", "SiH3I* has no spin in r²SCAN+rVV10, which would make the slab a stronger magnet. Its energy includes rev-vdW-DF2's change with spin less the clean slab's, of -0.02 eV.", "SiH3I* had the program's warning on its electronic state: unconfirmed state.", "The top has no spin in r²SCAN+rVV10, which would make the slab a stronger magnet. Its energy includes rev-vdW-DF2's change with spin less the clean slab's, of -0.01 eV.", "The top had the program's warning on its electronic state: unconfirmed state."]}, "run_times": ["a search for a fragment's poses with the learned potential PET-MAD (95 atoms): 1,483 s on 16 vCPUs (Intel Xeon).", "a search for a step's saddles with the learned potential PET-MAD (99 atoms): 3,759 s on 16 vCPUs (AMD EPYC).", "rev-vdW-DF2 search for a saddle and its ends in our DFT code, with the learned potential PET-MAD choosing the steps, 2 runs (99 atoms): 3,532 to 6,075 s each on 16 vCPUs (Intel Xeon).", "rev-vdW-DF2 relaxation of a slab in our DFT code (90 atoms): 360 s on 16 vCPUs (AMD EPYC).", "rev-vdW-DF2 single point on a slab in our DFT code, with a search for lower electronic states, 5 runs (90 to 99 atoms): 38 to 9,352 s each on 16 vCPUs (AMD EPYC, Intel Xeon).", "r²SCAN+rVV10 single point on a slab in our DFT code, with a search for lower electronic states, 2 runs (90 to 99 atoms): 231 to 334 s each on 16 vCPUs (AMD EPYC, Intel Xeon).", "optB88-vdW single point on a slab in our DFT code, with a search for lower electronic states, 2 runs (90 to 99 atoms): 889 to 1,533 s each on 16 vCPUs (AMD EPYC, Intel Xeon).", "RPBE single point on a slab in our DFT code, with a search for lower electronic states, 2 runs (90 to 99 atoms): 1,175 to 1,236 s each on 16 vCPUs (AMD EPYC).", "searches for saddles and their ends with a learned potential, and not DFT (99 atoms): 31 s on one shared H100.", "rev-vdW-DF2 force constants of an adsorbate by finite differences in our DFT code, 2 runs (99 atoms): 869 to 1,941 s each on 16 vCPUs (AMD EPYC, Intel Xeon)."]}